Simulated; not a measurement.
{"formula": "Ca2YMoO6", "space_group": "C2/m", "property": "lattice thermal conductivity", "of": {"temperature_K": 300}, "method": {"name": "harmonic phonons by finite displacements in r²SCAN+U", "program": "Our DFT code for the forces and phonopy 4.13 for the interpolation, with our own scripts for the force constants and sums", "known_error": "In our tests of r²SCAN, 11 of 136 crystals with a measured structure had an imaginary mode, and in 7 crystals whose lowest mode was at 20i to 73i cm⁻¹, VASP's lay within 9 cm⁻¹ of it."}, "notes": ["Its magnetic state has less symmetry than its space group, as has any distortion that comes with it, which can split modes, and where it makes two kinds of one named point, the softer is listed.", "Wavevectors q are in the reciprocal axes of the conventional cell.", "The remaining notes are on the crystal's structure and ground state.", "The gap in r²SCAN+U may be too narrow, but a U on Mo or W can also open a gap in a crystal that is really a metal.", "r²SCAN+U can choose the wrong magnetic order, or give one to a crystal that really has none.", "A U can give moments to a compound with one d electron that really has none, as it does the metal SrVO₃, and VO₂, whose ions really pair."], "caution": "Some of these results are doubtful; see the notes after them.", "structure": {"cell": {"a": 9.727, "b": 5.789, "c": 5.696, "beta": 124.86}, "sites": [["Ca", "4i", 0.2479, 0, 0.7145], ["Y", "2a", 0, 0, 0], ["Mo", "2d", 0, 0.5, 0.5], ["O", "4i", 0.2758, 0, 0.1566], ["O", "8j", 0.0689, 0.2597, 0.3331]], "relaxed_in": "r²SCAN+U (U = 2.7 eV on Mo)", "starting_structure": "a calculated one from the Alexandria database"}, "values": {"conductivity_W_per_m_K": null}, "ground_state": {"method": "r²SCAN+U", "program": "our DFT code", "energy_above_hull_meV_per_atom": 53, "magnetic_order": "antiferromagnetic"}, "notes_on_the_results": {"notes": ["No conductivity was calculated, since the Boltzmann equation needs every phonon to be real.", "There are imaginary modes at 2 of the 8 wavevectors that were calculated. The lowest calculated mode is 109i cm⁻¹ at the zone-boundary point q = (1, 0, 0). It has 58% of its kinetic energy on O and 42% on Ca. O moves furthest. So the crystal would distort at 0 K, unless zero-point motion prevents it. Heat can make such a structure stable, which harmonic phonons can't show."]}, "run_times": {"this_property": ["Our DFT code, r²SCAN+U single point, 151 runs (spin-polarised): from 26 s (20 atoms, 96 k-points) to 4.3 min (40 atoms, 48 k-points) on 16 vCPUs, summing to 4.3 h.", "Our DFT code, PBEsol+U single point, 4 runs (20 atoms, spin-polarised): from 15 s (24 k-points, light settings) to 27 s (36 k-points) on 4 vCPUs (Intel Xeon), summing to 84 s.", "Our DFT code, PBEsol+U single point (20 atoms, 150 k-points, spin-polarised): 30 s on 16 vCPUs (Intel Xeon).", "Our DFT code, PBEsol+U search for the lowest filling of the orbitals, 2 runs (20 atoms, 12 k-points, spin-polarised, light settings): 11 to 60 s each on 4 vCPUs (Intel Xeon).", "Our DFT code, PBEsol+U relaxation (20 atoms, 36 k-points, spin-polarised, 7 steps): 35 s on 16 vCPUs (Intel Xeon).", "Our DFT code, PBEsol+U single point with band energies, 2 runs (20 atoms, 150 k-points, spin-polarised): 45 s (bands at 147 k-points) and 67 s (bands at 59 k-points) on 16 vCPUs (Intel Xeon).", "Our DFT code, PBEsol+U DFPT permittivity and Born charges with their ground state (20 atoms, 96 k-points, further k-points of its own for the field's response, spin-polarised): 2.7 min on 16 vCPUs (Intel Xeon).", "phonopy, phonon spectrum and thermal properties from given force constants (10 atoms): 4 s on 4 vCPUs (AMD EPYC).", "phonopy, phonon density of states from given force constants (10 atoms): 3 s on 4 vCPUs (AMD EPYC).", "Together these used 71 vCPU-hours."]}}